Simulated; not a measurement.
{"formula": "AgAuSe4", "space_group": "P2/c", "property": "relaxed structure and formation energy", "method": {"name": "r²SCAN", "program": "dft", "known_error": "On compounds other than oxides and halides in our tests, it missed measured formation enthalpies by 0.06 eV per atom and volumes by 1.6% on average. Its competing phases and elements may have used any of our builds. Put on one zero, their energies agreed within 0.13 meV per atom in nine of ten, but about one magnetic run in fifty ended in another state."}, "notes": ["A learned potential took the relaxation's first steps, and DFT finished it. No distortion of lower symmetry was looked for, except any that an order of spins or orbitals brings, so the crystal may be unstable against one.", "The values with spin–orbit coupling rest on a further run, with no atom moved. All the others leave it out.", "The hull is built from a list of measured and predicted phases of these elements, in the same method. Most of those were relaxed by a learned potential and then loosely by DFT, which in a few left the potential's cell as it was.", "In our tests the cohesive energies of 22 transition metals missed by 0.4 eV per atom on average, and a compound carries its elements' errors in proportion.", "A label such as Se1 counts that element's sites, in the structure's order.", "The formation energy is relative to fcc Ag, fcc Au and trigonal Se.", "r²SCAN puts Cu's and Ag's filled d levels too high, so such a compound's gap is typically 0.6 to 1.1 eV too narrow, and can close."], "caution": "Some of these results are doubtful; see the notes after them.", "values": {"formation_energy_eV_per_atom": -0.101, "energy_above_hull_meV_per_atom": 5, "cohesive_energy_eV_per_atom": 2.83, "band_gap_eV": 0.2, "gap_is_direct": false, "least_direct_gap_eV": 0.86, "density_g_per_cm3": 7.17, "volume_Å3_per_atom": 23.97, "magnetic_order": "none", "formation_energy_with_spin_orbit_eV_per_atom": -0.104, "band_gap_with_spin_orbit_eV": 0.23, "least_direct_gap_with_spin_orbit_eV": 0.88, "dimensions_of_bonding": 3, "is_polar": false, "nearest_neighbours_Å": {"Se–Se": 2.38, "Au–Se": 2.51, "Ag–Se": 2.63}, "neighbours": {"Ag": "6 Se (2 at 2.63, 2 at 2.79 and 2 at 3.19 Å) [AgSe₆ octahedron, uneven bonds, angles 70 to 110°]", "Au": "6 Se (4 at 2.51 and 2 at 3.39 Å) [AuSe₄ square, angles 85 to 95°; 2 more Se at 3.80 Å]", "Se1": "1 Se at 2.38 Å, 1 Au at 2.51 Å and 2 Ag at 2.79 and 3.19 Å", "Se2": "1 Se at 2.38 Å, 2 Au at 2.51 and 3.39 Å and 1 Ag at 2.63 Å"}, "lowest_mixture_of_other_formulas": [{"formula": "AgAuSe2", "space_group": "C2/m", "share_of_atoms": 0.667, "formation_energy_eV_per_atom": -0.136, "structure_is_from": "Alexandria"}, {"formula": "Se", "share_of_atoms": 0.333}], "energy_above_that_mixture_meV_per_atom": -10}, "structure": {"cell": {"a": 8.391, "b": 4.38, "c": 9.257, "beta": 122.29}, "sites": [["Ag", "2e", 0, 0.0057, 0.25], ["Au", "2b", 0.5, 0.5, 0], ["Se", "4g", 0.2126, 0.4435, 0.2058], ["Se", "4g", 0.3013, 0.1362, 0.0477]], "relaxed_in": "r²SCAN", "before_relaxation": {"source": "a calculated one from the Open Quantum Materials Database", "space_group": "P2/c", "cell": {"a": 8.473, "b": 4.389, "c": 9.315, "beta": 122.44}, "sites": [["Ag", "2e", 0, 0.0032, 0.25], ["Au", "2b", 0.5, 0.5, 0], ["Se", "4g", 0.2105, 0.4443, 0.2051], ["Se", "4g", 0.3014, 0.1324, 0.0481]]}}, "notes_on_the_results": {"notes": ["With a gap as narrow as this crystal's, r²SCAN can put the wrong valley lowest, as it does in Ge.", "Through its 6 Se, Ag shares edges with 2 Ag and 4 Au. Through its 6 Se, Au shares edges with 4 Ag and 2 Au.", "The crystal lies 5 meV per atom above another structure of this formula, one built by analogy with a form of CuAuSe₄, in space group P2_1/m. That structure has a formation energy of −0.106 eV per atom and 24.4 Å³ per atom, and is listed with 12 atoms in its primitive cell. On its own mesh of k-points, that structure's gap is 0.2 eV in r²SCAN (a full calculation, which looks between those k-points, may find it up to 1 eV narrower, or closed).", "The relaxed crystal is itself among the listed phases, one built by analogy with a form of AgAuTe₄.", "No moments survive from a start with parallel spins.", "The band gap is indirect, from a point near k = (0.06, 0.5, 0.41) to the zone-boundary point k = (0, 0.5, 0). The least direct gap lies at a point near k = (0.26, 0.19, −0.44). Here k is in the reciprocal axes of the conventional cell."]}, "run_times": {"relaxation_and_ground_state": ["The learned potential PET-MAD, first guess at the structure, which DFT may not use (12 atoms): 14 s on 4 vCPUs (AMD EPYC).", "r²SCAN single point, 5 runs (12 atoms): from 13 s (48 k-points, light settings) to 41 s (144 k-points) on 4 vCPUs (AMD EPYC), summing to 1.9 min.", "r²SCAN single point (12 atoms, 192 k-points): 12 s on 16 vCPUs (AMD EPYC).", "r²SCAN relaxation (12 atoms, 64 k-points, 5 steps): 13 s on 16 vCPUs (AMD EPYC).", "r²SCAN single point with band energies, 2 runs (12 atoms, 105 k-points): 16 s (bands at 60 k-points) and 18 s (bands at 142 k-points) on 16 vCPUs (AMD EPYC).", "r²SCAN single point with band energies (12 atoms, 105 k-points, bands at 25 k-points): 52 s on 4 vCPUs (AMD EPYC).", "r²SCAN+SOC single point with band energies (12 atoms, 48 k-points, bands at 16 k-points): 23 s on 16 vCPUs (AMD EPYC).", "Together these used 34 vCPU-minutes."]}}